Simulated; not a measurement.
{"formula": "SnGe7", "space_group": "P-43m", "property": "relaxed structure and formation energy", "method": {"name": "r²SCAN", "program": "dft", "known_error": "On alloys and other crystals with few anions or none in our tests, it missed measured formation enthalpies by 0.05 eV per atom and volumes by 1.5% on average. Its competing phases and elements may have used one too. Put on one zero, their energies agreed within 0.13 meV per atom in nine of ten, but about one magnetic run in fifty ended in another state."}, "notes": ["A learned potential took the relaxation's first steps, and DFT finished it. No distortion of lower symmetry was looked for, except any that an order of spins or orbitals brings, so the crystal may be unstable against one.", "The values with spin–orbit coupling rest on a further run, with no atom moved. All the others leave it out.", "The hull is built from a list of measured and predicted phases of these elements, in the same method. Most of those were relaxed by a learned potential and then loosely by DFT, which in a few left the potential's cell as it was.", "A label such as Ge1 counts that element's sites, in the structure's order.", "Our list of phases has no other structure of this formula, so none was compared.", "r²SCAN puts grey tin, the reference for Sn, about 0.1 eV per atom too far below white tin, the metal (against the real difference in Mehl et al., arXiv:2010.07168). So a metal's formation energy can be about 0.1 eV too high for each Sn atom, as our fit to measured intermetallics also finds, with a wide scatter. That changes its energy above the hull only where elemental Sn is a competing phase."], "caution": "Some of these results are doubtful; see the notes after them.", "structure": {"cell": {"a": 5.795}, "sites": [["Sn", "1a", 0, 0, 0], ["Ge", "3c", 0, 0.5, 0.5], ["Ge", "4e", 0.2584, 0.2584, 0.2584]], "relaxed_in": "r²SCAN", "before_relaxation": {"source": "an ordered model of a disordered alloy, made by putting other elements into a structure from the Materials Project or the Crystallography Open Database and relaxing it with the learned potential PET-OMat", "space_group": "P-43m", "cell": {"a": 5.89}, "sites": [["Sn", "1a", 0, 0, 0], ["Ge", "3c", 0, 0.5, 0.5], ["Ge", "4e", 0.2584, 0.2584, 0.2584]]}}, "values": {"formation_energy_eV_per_atom": 0.035, "energy_above_hull_meV_per_atom": 35, "cohesive_energy_eV_per_atom": 3.77, "band_gap_eV": 0.0, "states_at_fermi_level_per_eV_per_atom": 0.006, "unenhanced_sommerfeld_coefficient_mJ_per_K2_per_mol_of_atoms": 0.013, "density_g_per_cm3": 5.35, "volume_Å3_per_atom": 24.32, "magnetic_order": "none", "formation_energy_with_spin_orbit_eV_per_atom": 0.035, "band_gap_with_spin_orbit_eV": 0.0, "states_at_fermi_level_with_spin_orbit_per_eV_per_atom": 0.003, "dimensions_of_bonding": 3, "is_polar": false, "nearest_neighbours_Å": {"Ge–Ge": 2.48, "Sn–Ge": 2.59}, "neighbours": {"Sn": "4 Ge at 2.59 Å [tetrahedron]", "Ge1": "4 Ge at 2.48 Å [tetrahedron]", "Ge2": "3 Ge at 2.48 Å and 1 Sn at 2.59 Å"}, "lowest_mixture_of_other_formulas": [{"formula": "Ge", "share_of_atoms": 0.875}, {"formula": "Sn", "share_of_atoms": 0.125}], "energy_above_that_mixture_meV_per_atom": 35}, "measured": ["Measured on SnGe7 (alloy, Fd-3m): band gap 0.44 eV (film, 295 K, micro-photoluminescence peak of the direct band-edge emission).", "Measured on SnGe7 (alloy, Fd-3m): band gap 0.49 eV (film, 4 K, photoluminescence peak).", "Measured on SnGe7 (alloy, Fd-3m): band gap 0.46 eV (film, 295 K, photoluminescence peak)."], "notes_on_the_results": {"notes": ["The states at the Fermi level are averaged over about 0.1 eV. The mesh of k-points doesn't resolve so few, so they and the Sommerfeld coefficient are only rough.", "The formation energy is relative to grey Sn and diamond Ge.", "No moments survive from a start with parallel spins.", "Any gap is under 0.05 eV, as the valence and conduction bands touch or nearly do. They are at most 0.01 eV apart.", "With spin–orbit coupling it has no gap, as the valence and conduction bands overlap by at least 0.03 eV. Without it there is none, as they touch.", "Its bands, in r²SCAN, touch or overlap only slightly, and that functional can close a real gap."]}, "run_times": {"relaxation_and_ground_state": ["The learned potential PET-MAD, first guess at the structure, which DFT may not use (8 atoms): 12 s on 4 vCPUs (AMD EPYC).", "r²SCAN single point, 4 runs (8 atoms): from 8 s (256 k-points, light settings) to 13 s (256 k-points, spin-polarised, light settings) on 4 vCPUs (AMD EPYC), summing to 42 s.", "r²SCAN relaxation (8 atoms, 256 k-points, 6 steps): 15 s on 4 vCPUs (AMD EPYC).", "r²SCAN single point with band energies, 2 runs (8 atoms, 256 k-points): 8 s (bands at 8 k-points) and 13 s (bands at 55 k-points) on 4 vCPUs (AMD EPYC).", "r²SCAN single point with band energies (8 atoms, 256 k-points, bands at 146 k-points): 11 s on 16 vCPUs (AMD EPYC).", "r²SCAN single point with density of states (8 atoms, 5×5×5 k-mesh, 10×10×10 k-mesh for the density of states): 14 s on 4 vCPUs (AMD EPYC).", "r²SCAN+SOC single point with density of states (8 atoms, 5×5×5 k-mesh, 10×10×10 k-mesh for the density of states): 25 s on 16 vCPUs (AMD EPYC).", "r²SCAN+SOC single point with band energies (8 atoms, 5×5×5 k-mesh, bands at 9 k-points): 17 s on 4 vCPUs (AMD EPYC).", "Together these used 18 vCPU-minutes."]}}